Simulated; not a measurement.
{"formula": "Fe6RhSi", "space_group": "P4/mmm", "property": "plasma frequency and Fermi velocity", "method": {"name": "r²SCAN", "program": "The DFT code and BoltzTraP2 26.3.1", "known_error": "In our tests on 28 metals, its plasma frequencies missed the measured ones by 13% in the median and were mostly too high, most of all in the magnets Fe and FeSn, at 1.7 and 2.6 times the measured."}, "notes": ["BoltzTraP2 interpolated the bands from 205 irreducible k-points. The sums over the Fermi surface are at 300 K, without spin–orbit coupling. The plasma frequency is Drude's, unscreened. All electrons are taken to have one mean free path λ, which isn't calculated. Correlations that make electrons heavier are left out.", "These are the figures of the magnetic order that is given, and can change much with that order.", "The remaining notes are on the crystal's structure and ground state.", "r²SCAN puts the magnetic metals Cr, Fe and Co too low in energy beside many of their compounds, so one that has been made can seem unstable, most of all where that element is among its competing phases.", "r²SCAN can give a metal moments that are too large, or that the real one lacks, and can choose the wrong order."], "caution": "The crystal's structure or ground state is in some doubt; see the notes after the results.", "values": {"plasma_frequency_eV": 5.04, "rms_fermi_velocity_1e5_m_per_s": 4.05, "resistivity_times_mean_free_path_1e-16_ohm_m2": 10.5, "lowest_plasma_frequency_eV": 4.86, "highest_plasma_frequency_eV": 5.37, "resistivity_times_mean_free_path_along_best_axis_1e-16_ohm_m2": 9.74, "resistivity_times_mean_free_path_along_worst_axis_1e-16_ohm_m2": 10.9, "spin_polarisation_of_current_percent": 70}, "structure": {"cell": {"a": 4.062, "c": 5.858}, "sites": [["Fe", "1a", 0, 0, 0], ["Fe", "1d", 0.5, 0.5, 0.5], ["Fe", "4i", 0, 0.5, 0.2464], ["Rh", "1b", 0, 0, 0.5], ["Si", "1c", 0.5, 0.5, 0]], "relaxed_in": "r²SCAN", "starting_structure": "a calculated one from the Open Quantum Materials Database"}, "ground_state": {"method": "r²SCAN", "program": "dft", "energy_above_hull_meV_per_atom": 106, "magnetic_order": "ferromagnetic"}, "notes_on_the_results": {"notes": ["The plasma frequency is 4.86 eV in the ab plane and 5.37 along c, with a root mean square of 5.04.", "The resistivity times λ is 10.9 × 10⁻¹⁶ Ω m² in the ab plane and 9.74 along c, with a harmonic mean of 10.5.", "The mean plasma frequency is 4.65 eV for the majority spin and 1.93 eV for the minority spin, which add in squares. In these sums the two spins have 0.18 and 0.54 states per eV and atom, with root-mean-square velocities of 7.55 and 1.79 × 10⁵ m/s. With one relaxation time, the current's spin polarisation is 70%, in favour of the majority spin.", "The remaining notes are on the crystal's structure and ground state.", "The ground state leaves out spin–orbit coupling, which is strong on Rh, and can change or remove the moments, and with them the order and any gap."]}, "run_times": {"this_property": ["r²SCAN single point with band energies, 3 runs (8 atoms, 864 k-points, spin-polarised): from 14 s (bands at 205 k-points) to 25 s (bands at 320 k-points) on 16 vCPUs (Intel Xeon), summing to 58 s.", "BoltzTraP2, band interpolation and Boltzmann transport, 2 runs (8 atoms, 14 bands): 20 s (205 irreducible k-points) and 21 s (84 irreducible k-points) on 4 vCPUs (Intel Xeon).", "Together these used 18 vCPU-minutes."]}}